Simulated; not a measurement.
{"formula": "Ag3ReBr2F6", "space_group": "C2/m", "property": "refractive index and optical absorption", "method": {"name": "r²SCAN by independent particles, moved to HSE06's gap, without excitons, local fields, phonons or spin–orbit coupling", "program": "dft", "known_error": "We have no test on magnets, and in our tests on 54 other crystals with direct gaps over 1.2 eV, it missed the refractive index measured below the gap by 3% on average."}, "notes": ["Spin–orbit coupling, which is left out, may change the gap and this spectrum.", "The onsets share the error of HSE06's gap. In our one test on a magnet of a 4d or 5d metal HSE06's gap was about 2 eV wider than the measured one, and in 44 magnetic insulators of 3d metals it missed by 0.7 eV on average.", "The remaining notes are on the crystal's structure and ground state.", "The magnetic orders were compared without spin–orbit coupling, which is strong on Re, and can change which is lowest.", "r²SCAN can choose the wrong magnetic order, or give one to a crystal that really has none."], "caution": "Some of these results are doubtful; see the notes after them.", "structure": {"cell": {"a": 13.75, "b": 7.13, "c": 4.591, "beta": 91.29}, "sites": [["Ag", "2a", 0, 0, 0], ["Ag", "4f", 0.25, 0.25, 0.5], ["Re", "2d", 0, 0.5, 0.5], ["Br", "4i", 0.1849, 0, 0.1354], ["F", "4i", 0.3823, 0, 0.7135], ["F", "8j", 0.0595, 0.311, 0.7309]], "relaxed_in": "r²SCAN", "starting_structure": "a calculated one from the Alexandria database"}, "values": {"refractive_index_at_long_wavelengths": 1.93, "electronic_permittivity": 3.73, "refractive_index_at_589_nm": 2.14, "refractive_index_at_589_nm_by_polarisation": {"at 34° from c": 1.9, "at 35° from a": 2.16, "along b": 2.34}, "birefringence_at_long_wavelengths": 0.161, "birefringence_at_589_nm": 0.432, "abbe_number": null, "onset_of_direct_absorption_at_1_per_μm_eV": 1.5, "onset_above_band_gap_eV": 0.08, "onset_of_direct_absorption_at_10_per_μm_eV": 2.16, "direct_absorption_at_589_nm_per_μm": 6.6, "efficiency_of_an_ideal_solar_cell_0.5_μm_thick_by_direct_absorption_percent": 25.4}, "ground_state": {"method": "r²SCAN", "program": "dft", "energy_above_hull_meV_per_atom": 0, "magnetic_order": "antiferromagnetic", "kind_of_order_is_decided_in_this_method": false}, "notes_on_the_results": {"notes": ["Every transition is moved up by 1.04 eV, which makes the least direct gap 1.43 eV, as in HSE06. That is also its band gap, to within 0.02 eV.", "The transition across r²SCAN's least direct gap is forbidden or nearly so: its Kane energy 2|p|²/m is under 0.01 eV. No transition at that point up to 3.0 eV higher has a mean Kane energy of 1 eV.", "Some polarisation reaches 1 per μm at 1.49 eV, and at 1.95 eV all of them do, a spread of 0.46 eV. The first polarisation lies nearly perpendicular to the bc plane and the last along b, 90° apart. In between, the strongest absorption falls back to 0.16 per μm, at 1.70 eV.", "Up to 8 eV, the mean ε₂, smoothed by 0.1 eV, has 5 peaks, of which the lowest in energy and the most prominent are 0.73 at 1.6 eV, 1.5 at 2.2 eV, 3.4 at 6.7 eV and 4.2 at 7.4 eV.", "Light of 589 nm lies above the direct gap, so the index there is the real part of a complex one, which we haven't tested and which can change fast with the wavelength. The mean index doesn't rise from 656 nm to 486, where it is 2.10 and 1.74, so it has no Abbe number.", "Sunlight (AM1.5G) offers 32.1 mA/cm² above the band gap of 1.42 eV, of which a film 500 nm thick on a mirror, with no reflection at its front, absorbs 24.7. With only the radiative loss of a perfect absorber with that gap, a film's efficiency would be 25.4%. That is as uncertain as the absorption near the edge.", "The shift exceeds the gap that it corrects, so the strength of the absorption near the edge is uncertain. Where that absorption is strong, the index is uncertain too, even at long wavelengths. In a magnet one shift for all transitions is crude, and those within an ion's own shell, which colour many such crystals, are missing. If p, d or f levels of Re form a band edge, spin–orbit coupling mixes them, which can brighten a weak or forbidden transition, though not one that parity forbids, and can shrink the spread between polarisations.", "The remaining notes are on the crystal's structure and ground state.", "The magnetic order is undecided, since the lowest states are too close to rank with confidence.", "The gap depends on the order: in r²SCAN and on the same k-points, another state, with a net moment of 2.0 μB per formula unit, has a gap that is 0.06 eV narrower.", "Without a U, the gap in r²SCAN of a compound with moments on an open d shell can be several times too narrow."]}, "run_times": {"this_property": ["HSE06 single point with band energies (24 atoms, 18 k-points, bands at 5 k-points, spin-polarised): 3.2 min on 16 vCPUs (Intel Xeon).", "r²SCAN single point with independent-particle optics (24 atoms, 96 k-points, 24-point k-mesh for the optics, 226 bands, k·p interpolation between the k-points, spin-polarised): 2.6 min on 16 vCPUs (Intel Xeon).", "r²SCAN single point with independent-particle optics (24 atoms, 96 k-points, 1 k-point for the optics, 39 empty bands, spin-polarised): 63 s on 16 vCPUs (Intel Xeon).", "Together these used 1.8 vCPU-hours."]}}